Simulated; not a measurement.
{"formula": "CaF2", "space_group": "Fm-3m", "property": "the optical frequencies, with the atoms that move in each", "method": {"name": "lattice dynamics at Γ, starting from the crystal as relaxed in revTPSS", "program": "VASP 6.6.1", "run_in": "revTPSS", "as_run": ["VASP calculated the vibrations at Γ from displacements in revTPSS, for the relaxed crystal."], "in_general": "The harmonic frequencies at the zone centre of the primitive cell are calculated in the ground state's own method and magnetic order, for a metal or an insulator. They leave out the longitudinal shift, anharmonicity and the rest of the zone, so they can't show that a crystal is stable. Against 15 or more crystals' measurements, r²SCAN's and HSE06's highest frequency was typically 2 or 3% off, more if soft. Our DFT code gives the force constants, or VASP the forces on displaced atoms, from which our own scripts take them. The scripts impose the crystal's symmetry and the acoustic sum rule, and find the modes."}, "notes": ["VASP calculated the vibrations at Γ from displacements in revTPSS, for the relaxed crystal."], "structure": {"cell": {"a": 5.467}, "sites": [["Ca", "4a", 0, 0, 0], ["F", "8c", 0.25, 0.25, 0.25]], "relaxed_in": "revTPSS", "starting_structure": "a measured one from the Crystallography Open Database"}, "values": {"lowest_optical_vibration_at_Γ_in_cm⁻¹": 246, "highest_vibration_at_Γ_without_the_longitudinal_shift_in_cm⁻¹": 314}, "notes_on_the_results": {"notes": ["Optical vibrations at Γ in cm⁻¹, each with the element that has the largest share of its kinetic energy: 246 (×3, 51% F), 314 (×3, 100% F). In a polar crystal these are the transverse frequencies.", "Each element's frequency in cm⁻¹, if one of its atoms moved in every primitive cell, all in step, with the other atoms held, as a root mean square over sites and directions: Ca 172 and F 255. That leaves out the forces between an atom and its own copies, the nearest 3.9 Å away, so an atom that moved alone could be far faster. The root mean square of all the frequencies at Γ, with the three acoustic ones as zero, is 230 cm⁻¹."]}, "run_times": {"this_calculation": ["VASP, revTPSS forces in one displaced cell for Γ phonons, 2 runs (3 atoms, 6×6×6 k-mesh): 15 to 21 s each on 16 vCPUs."]}}